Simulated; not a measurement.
{"formula": "Cs3PbF6", "space_group": "P2_1/c", "property": "electric field gradients and quadrupole couplings", "method": {"name": "r²SCAN", "program": "dft", "known_error": "In our tests on 74 crystals, none a known magnet or with a U, 83 quadrupole couplings lay typically 10% from the measured ones, but small ones can be far off, and in four salts with nearly degenerate d orbitals Fe's Mössbauer splittings were mostly 1.6 to 3 times too large."}, "notes": ["The gradients are for atoms at rest. Vzz is the tensor's principal value of largest size. A coupling is the size of eQVzz/h, for the isotope's tabulated quadrupole moment Q (Stone, IAEA, INDC(NDS)-0833, 2021). A site's number counts its element's sites in the structure's order.", "Spin–orbit coupling is left out, which can move the gradients at and beside Pb. In our tests it moved some heavy elements' by next to nothing, and Bi's in Bi₂Se₃ by over half.", "We haven't compared a gradient at Pb with measurement, so the known error doesn't cover it.", "The gradients are those of the magnetic state, whose order, uneven filling of the orbitals or slight distortion can give a site a gradient or an asymmetry that the structure's symmetry forbids. Where it makes a site's atoms differ, the largest is given. An NQR line leaves out the hyperfine field of that order, which would split it.", "The remaining notes are on the crystal's structure and ground state.", "r²SCAN can choose the wrong magnetic order, or give one to a crystal that really has none."], "caution": "The crystal's structure or ground state is in some doubt; see the notes after the results.", "values": {"sites": {"Cs1": {"Vzz_1e21_V_per_m2": -3.2, "asymmetry": 0.61, "Vzz_axis": "at 41° to its shortest bond (to F)", "isotope": "133Cs", "quadrupole_coupling_size_MHz": 0.265, "highest_NQR_line_MHz": 0.055}, "Cs2": {"Vzz_1e21_V_per_m2": -4.44, "asymmetry": 0.58, "Vzz_axis": "at 66° to its shortest bond (to F)", "isotope": "133Cs", "quadrupole_coupling_size_MHz": 0.368, "highest_NQR_line_MHz": 0.076}, "Pb": {"Vzz_1e21_V_per_m2": 2.4, "asymmetry": 0.32}, "F1": {"Vzz_1e21_V_per_m2": 7.67, "asymmetry": 0.09}, "F2": {"Vzz_1e21_V_per_m2": 7.78, "asymmetry": 0.09}, "F3": {"Vzz_1e21_V_per_m2": 7.82, "asymmetry": 0.02}}}, "structure": {"cell": {"a": 6.926, "b": 7.177, "c": 12.028, "beta": 125.15}, "sites": [["Cs", "2a", 0, 0, 0], ["Cs", "4e", 0.2337, 0.0456, 0.7485], ["Pb", "2d", 0.5, 0, 0.5], ["F", "4e", 0.1965, 0.1774, 0.457], ["F", "4e", 0.2654, 0.7465, 0.4362], ["F", "4e", 0.3839, 0.0484, 0.2849]], "relaxed_in": "r²SCAN", "starting_structure": "a calculated one from the Alexandria database"}, "ground_state": {"method": "r²SCAN", "program": "dft", "energy_above_hull_meV_per_atom": 41, "magnetic_order": "antiferromagnetic", "kind_of_order_is_decided_in_this_method": false}, "notes_on_the_results": {"notes": ["The remaining notes are on the crystal's structure and ground state.", "The magnetic order is undecided, since the lowest states are too close to rank with confidence.", "The gap depends on the order: in r²SCAN and on the same k-points, another state, with a net moment of 1.0 μB per formula unit, has a gap that is 0.25 eV narrower.", "The ground state's band edges weren't searched for again with spin–orbit coupling, so its gap with that may be too wide.", "Where a spin is spread over several atoms, as here, the gap in r²SCAN was typically about half of HSE06's in our tests.", "By the formula's charges, its Pb has a partly filled s shell, so in the real crystal those ions may split into two valences, and have no moments. In our tests the lowest forms of BaBiO₃, SrBiO₃ and BiO₂ had two Bi sites and no moments."]}, "run_times": {"this_property": ["r²SCAN single point with electric field gradients (40 atoms, 48 k-points, spin-polarised): 52 s on 16 vCPUs (Intel Xeon)."]}}